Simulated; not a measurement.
{"formula": "SrAg3Zn", "space_group": "P6_3/mmc", "property": "electric field gradients and quadrupole couplings", "method": {"name": "r²SCAN", "program": "dft", "known_error": "In our tests on 74 crystals, 83 quadrupole couplings of various elements lay typically 10% from the measured ones, and within 25% four times in five, though small ones can be far off."}, "caution": "Some of these results are doubtful; see the notes after them.", "structure": {"cell": {"a": 6.647, "c": 5.757}, "sites": [["Sr", "2c", "1/3", "2/3", 0.25], ["Ag", "6h", 0.8077, 0.6154, 0.25], ["Zn", "2a", 0, 0, 0]], "relaxed_in": "r²SCAN", "starting_structure": "a calculated one from the Alexandria database"}, "values": {"sites": null}, "ground_state": {"method": "r²SCAN", "program": "dft", "energy_above_hull_meV_per_atom": 84, "magnetic_order": "none"}, "notes_on_the_results": {"notes": ["The gradients are for atoms at rest. Vzz is the tensor's principal value of largest size, in 10²¹ V/m², and η its asymmetry. C_Q is the size of eQVzz/h, for ⁶⁷Zn, which has spin 5/2 and Q = +122 mb (Stone, IAEA, INDC(NDS)-0833, 2021). None is given as a value, since a gradient at Zn didn't settle.", "The gradient at Zn didn't settle, since its Vzz of about +0.35 changes by 0.15 on a coarser mesh of k-points.", "Vzz at other sites: Sr −3.41, Ag −10.8.", "At another element's site that isn't called unsure, a coarser mesh of k-points may change the gradient by up to a quarter, or by 0.04 × 10²¹ V/m² where it is small."]}, "run_times": {"this_property": ["r²SCAN single point with electric field gradients (10 atoms, 2,058 k-points): 13 s on 16 vCPUs (AMD EPYC).", "r²SCAN single point with electric field gradients (10 atoms, 1,100 k-points): 44 s on 4 vCPUs (Intel Xeon).", "Together these used 6.4 vCPU-minutes."]}}